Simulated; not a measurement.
{"material": "P-62m Pd₂Si(0001) on P6₃/mmc Zr(0001)", "family": "joints between two conductors", "design": {"substrate": "Zr", "film": "Pd2Si", "fit": 1}, "method": "One abrupt interface between two stoichiometric slabs in vacuum, at 0 K, with the film strained to the substrate. Each crystal was relaxed beforehand in r²SCAN+rVV10 in VASP. The learned potential PET-MAD ranked its faces and endings, and with D3 chose the arrangement, and but for a ferromagnet set the film's thinning and inner displacements and each slab's far face, which DFT holds as they are. r²SCAN+rVV10 in our DFT code (PAW, 480 eV, dipole correction) relaxed up to 6 Å on each side of the interface, and the same atoms of each slab alone, for up to three pairs of endings. The values are those of the pair with the highest work of separation less what its two cuts cost in the potential.", "check_against_measurements": {"summary": "The works were compared with published values for 30 pairs. The 6 pairs of solid elements, whose values rest on estimated surface energies, were 0.27 J/m² off (root mean square), but the 24 of a metal on a carbide, nitride or boride, mostly measured as liquid drops and then raised by 28% (the median by which the solid metals' calculated surface energies exceed their liquids' measured surface tensions), were 1.3 J/m² too high on average, and their differences hardly beat predicting none (1.15 against 1.26 J/m²). The work functions of 41 faces, nearly all of elements, were 0.31 eV off, and 0.11 eV too low on average. Works between other compounds, and the distance, are unchecked. About a fifth of the library was added after this comparison: most of its magnets, ordered alloys and semimetals, every crystal of over 24 atoms, and those with Pr, Nd or a noble gas.", "properties": {"work of separation": {"bar": "missed, with an error in a change of 1.18 J/m², against a bar of 0.45 and 1.44 for predicting no change", "least_change_taken_as_resolved": "1.45 J/m²"}, "contact potential": {"bar": "missed, with an error in a change of 0.41 eV, against a bar of 0.30 and 0.82 for predicting no change", "least_change_taken_as_resolved": "0.45 eV"}}}, "known_limit": "Where a line on other endings gives only their values, their warnings weren't printed. Such an ending may have a field, charge in its bands, next to no gap or rearranged atoms, as about half of those in a test of junctions did.", "warnings": ["Nothing tests whether the two crystals would react, or whether this interface could be grown. Other faces, endings or oxygen contents can give very different values."], "substrate": {"formula": "Zr", "space_group": "P6_3/mmc", "lattice_lengths_A": [3.236, 3.236, 5.14], "face": "(0001)", "cells_in_the_ending": 1, "outer_planes_before_relaxing": "Zr, Zr at 2.6 Å", "bare_work_function_eV": 4.39}, "film": {"formula": "Pd2Si", "space_group": "P-62m", "lattice_lengths_A": [6.466, 6.466, 3.492], "face": "(0001)", "cells_in_the_ending": 1, "outer_planes_before_relaxing": "Pd₃Si₂, Pd₃Si at 1.7 Å", "bare_work_function_eV": 4.53}, "fit": "1 cell of Pd₂Si(0001) on 4 of Zr(0001), with [11-20] along [11-20], in 36.3 Å² and 56 atoms; the film is strained by +0.1% and +0.1% in the plane and −0.1% along its normal", "values": {"work_of_separation_J_per_m2": 4.16, "shortest_distance_across_A": 2.76, "contact_potential_eV": 0.14}, "standard_errors": {"work_of_separation_J_per_m2": 0.05, "contact_potential_eV": 0.07, "shortest_distance_across_A": 0.01}, "definitions": {"work_of_separation_J_per_m2": "The energy to part the interface into two relaxed slabs, with the film still strained.", "shortest_distance_across_A": "The shortest distance between an atom of the substrate and one of the film.", "contact_potential_eV": "The film's work function less the substrate's, on the bare faces that join.", "standard_errors": "Rough allowances for tied endings, a field in a slab or charge in r²SCAN's bands. They aren't statistical, and leave out the method's own error."}, "search": ["the learned potential PET-MAD, with D3's dispersion, relaxed 32 placings of 2 pairs of endings, and has a work of separation of 4.47 J/m² for this one", "Zr ends, before relaxing and in one cell of its face, in Zr, Zr at 2.6 Å", "Pd₂Si ends, before relaxing and in one cell of its face, in Pd₃Si₂, Pd₃Si at 1.7 Å"], "other_endings": ["in the same DFT with Pd₂Si ending in Pd₃Si, Pd₃Si₂ at 1.7 Å, which ranks 0.11 J/m² behind: contact potential +0.28 eV and work of separation 4.05 J/m²", "another pair of endings ties with the first, in this ranking or in the potential's alone, so its values could have come first"], "bonding": "shortest distance across 2.76 Å (Pd–Zr, the film's atom first); contacts within 1.17 times their covalent radii and 0.7 Å of both atoms' shortest: Pd–Zr 33.1 per nm² at 2.76–3.33 Å, Si–Zr 16.5 per nm² at 2.91–2.95 Å", "structure": {"cell_A": [[6.473, 0.0, 0.0], [-3.236, 5.605, 0.0], [0.0, 0.0, 38.4]], "symbols": "Zr Zr Zr Zr Zr Zr Zr Zr Zr Zr Zr Zr Zr Zr Zr Zr Zr Zr Zr Zr Pd Pd Pd Si Pd Pd Pd Si Si Pd Pd Pd Si Pd Pd Pd Si Si Pd Pd Pd Si Pd Pd Pd Si Si Pd Pd Pd Si Pd Pd Pd Si Si", "substrate_atoms": 20, "positions_from_the_learned_potential_A": [[1.61, 0.93, 6.97], [0.0, 1.87, 9.39], [1.62, 0.93, 12.0], [-0.06, 1.81, 14.57], [1.61, 0.92, 16.97], [-0.01, 3.74, 6.97], [-1.62, 4.67, 9.39], [-0.0, 3.74, 12.0], [-1.54, 4.64, 14.57], [0.09, 3.54, 17.17], [4.84, 0.93, 6.97], [3.24, 1.87, 9.39], [4.85, 0.93, 12.0], [3.21, 1.94, 14.57], [4.63, 0.94, 17.17], [3.22, 3.74, 6.97], [1.62, 4.67, 9.39], [3.24, 3.74, 12.0], [1.62, 4.67, 14.59], [3.34, 3.91, 17.17], [4.07, 0.91, 31.31], [3.6, 4.4, 31.3], [0.38, 3.06, 31.31], [1.6, 0.92, 31.43], [-0.13, 0.92, 29.66], [2.48, 2.42, 29.66], [-0.77, 5.02, 29.66], [1.61, 4.66, 29.84], [4.84, 2.79, 29.86], [4.16, 0.92, 27.93], [3.56, 4.31, 27.93], [0.33, 3.13, 27.93], [1.61, 0.92, 27.95], [-0.1, 0.92, 26.23], [2.46, 2.4, 26.23], [-0.78, 5.05, 26.23], [1.6, 4.66, 26.23], [4.84, 2.79, 26.23], [4.17, 0.91, 24.48], [3.55, 4.31, 24.48], [0.33, 3.14, 24.48], [1.61, 0.92, 24.48], [-0.11, 0.91, 22.75], [2.46, 2.4, 22.75], [-0.77, 5.04, 22.75], [1.61, 4.66, 22.76], [4.84, 2.79, 22.79], [4.17, 0.95, 21.0], [3.58, 4.3, 21.01], [0.3, 3.12, 21.0], [1.61, 0.92, 21.04], [-0.04, 0.89, 19.25], [2.4, 2.36, 19.25], [-0.79, 5.11, 19.25], [1.6, 4.66, 19.38], [4.84, 2.79, 19.34]], "relaxed_positions_A": [[1.61, 0.93, 6.97], [0.0, 1.87, 9.39], [1.62, 0.93, 12.0], [-0.07, 1.8, 14.58], [1.61, 0.93, 16.98], [-0.01, 3.74, 6.97], [-1.62, 4.67, 9.39], [0.0, 3.74, 12.0], [-1.54, 4.65, 14.59], [0.1, 3.52, 17.16], [4.84, 0.93, 6.97], [3.24, 1.87, 9.39], [4.85, 0.93, 12.0], [3.2, 1.94, 14.58], [4.61, 0.94, 17.16], [3.22, 3.74, 6.97], [1.62, 4.67, 9.39], [3.24, 3.74, 12.0], [1.61, 4.67, 14.62], [3.36, 3.93, 17.17], [4.07, 0.92, 31.33], [3.61, 4.4, 31.33], [0.38, 3.06, 31.33], [1.61, 0.93, 31.46], [-0.12, 0.93, 29.69], [2.48, 2.42, 29.69], [-0.76, 5.03, 29.69], [1.61, 4.66, 29.87], [4.84, 2.79, 29.89], [4.17, 0.92, 27.96], [3.56, 4.32, 27.96], [0.33, 3.14, 27.96], [1.61, 0.92, 27.98], [-0.1, 0.92, 26.25], [2.46, 2.4, 26.25], [-0.78, 5.05, 26.25], [1.61, 4.66, 26.25], [4.84, 2.79, 26.25], [4.17, 0.92, 24.51], [3.56, 4.32, 24.51], [0.33, 3.14, 24.51], [1.61, 0.92, 24.51], [-0.1, 0.92, 22.77], [2.46, 2.41, 22.78], [-0.77, 5.05, 22.78], [1.61, 4.66, 22.81], [4.84, 2.79, 22.82], [4.15, 0.94, 21.02], [3.58, 4.32, 21.02], [0.33, 3.12, 21.02], [1.61, 0.92, 21.05], [-0.04, 0.91, 19.23], [2.42, 2.35, 19.23], [-0.8, 5.11, 19.24], [1.61, 4.66, 19.42], [4.85, 2.79, 19.4]], "largest_force_eV_per_A": 0.032}, "run_times": ["structure search with the learned potential PET-MAD and D3 (56 atoms): 105 s on 16 vCPUs (AMD EPYC).", "r²SCAN+rVV10 relaxation of a slab in our DFT code, 5 runs (20 to 56 atoms): 23 to 138 s each on 16 vCPUs (AMD EPYC, Intel Xeon).", "r²SCAN+rVV10 single point of a slab in our DFT code, 5 runs (20 to 56 atoms): 10 to 143 s each on 16 vCPUs (AMD EPYC)."]}